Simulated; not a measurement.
{"formula": "BaRu3Sn6", "space_group": "Cmcm", "property": "electric field gradients and quadrupole couplings", "method": {"name": "r²SCAN", "program": "dft", "known_error": "In our tests on 74 crystals, 83 quadrupole couplings of various elements lay typically 10% from the measured ones, and within 25% four times in five, though small ones can be far off."}, "notes": ["The gradients are for atoms at rest. Vzz is the tensor's principal value of largest size. A coupling is the size of eQVzz/h, for the isotope's tabulated quadrupole moment Q (Stone, IAEA, INDC(NDS)-0833, 2021). A site's number counts its element's sites in the structure's order.", "Spin–orbit coupling is left out, which can move the gradients at and beside Sn. In our tests it moved some heavy elements' by next to nothing, and Bi's in Bi₂Se₃ by over half."], "caution": "Some of these results are doubtful; see the notes after them.", "structure": {"cell": {"a": 8.141, "b": 26.32, "c": 4.468}, "sites": [["Ba", "4c", 0, 0.0898, 0.25], ["Ru", "4c", 0, 0.5376, 0.25], ["Ru", "8g", 0.1887, 0.7162, 0.25], ["Sn", "4c", 0, 0.2514, 0.25], ["Sn", "4c", 0, 0.6352, 0.25], ["Sn", "8g", 0.1904, 0.8231, 0.25], ["Sn", "8g", 0.191, 0.4527, 0.25]], "relaxed_in": "r²SCAN", "starting_structure": "a calculated one from the Materials Project"}, "values": {"sites": {"Ba": {"Vzz_1e21_V_per_m2": 4.42, "asymmetry": 0.95, "Vzz_axis": "along b", "isotope": "137Ba", "quadrupole_coupling_size_MHz": 25.2, "highest_NQR_line_MHz": 14.4}, "Ru1": {"Vzz_1e21_V_per_m2": 1.72, "asymmetry": 0.38, "isotope": "101Ru", "quadrupole_coupling_size_MHz": 19.2, "highest_NQR_line_MHz": 5.59}, "Ru2": {"Vzz_1e21_V_per_m2": -4.4, "asymmetry": 0.16, "isotope": "101Ru", "quadrupole_coupling_size_MHz": 49.0, "highest_NQR_line_MHz": 14.6}, "Sn1": {"Vzz_1e21_V_per_m2": 19.0, "asymmetry": 0.5}, "Sn2": {"Vzz_1e21_V_per_m2": -37.6, "asymmetry": 0.99}, "Sn3": {"Vzz_1e21_V_per_m2": 19.7, "asymmetry": 0.73}, "Sn4": {"Vzz_1e21_V_per_m2": 26.2, "asymmetry": 0.22}}}, "ground_state": {"method": "r²SCAN", "program": "dft", "energy_above_hull_meV_per_atom": 0, "magnetic_order": "none"}, "notes_on_the_results": {"notes": ["At Ru1, Ru2, Sn1, Sn2, Sn3 and Sn4, a coarser mesh of k-points may change the gradient by up to a quarter, or by 0.04 × 10²¹ V/m² where it is small.", "Where the asymmetry is near 1, Vzz's sign and axis say little."]}, "run_times": {"this_property": ["r²SCAN single point with electric field gradients, 2 runs (20 atoms): 21 s (180 k-points) and 22 s (378 k-points) on 16 vCPUs (AMD EPYC)."]}}